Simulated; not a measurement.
{"formula": "Rb2NaAl6F21", "space_group": "C2", "property": "point defect", "of": {"defect": "Si on Al's site", "site": ["Al", "4c", 0.1867, 0.2156, 0.3099]}, "method": {"name": "DD-RSH-CAM supercell at one k-point, with the atoms held where r²SCAN left them after a search in PBEsol, and corrected for its size", "program": "VASP 6.6.1, with our DFT code for the band gap and the permittivities, and pydefect 0.10.1 for the correction", "known_error": "Seventeen donors' levels were 0.19 eV from measured ones on average, but the six deeper than 0.1 eV were 0.4 off and the worst 1.7."}, "notes": ["Only the nearest neighbours are listed, so longer bonds may be left out.", "In our tests on seven alkali halides, DD-RSH-CAM's gap was within 0.45 eV of the measured one in five, and 0.8 and 1.3 eV too wide in the two fluorides. So this gap may be too wide, and levels may lie nearer one edge or both than is given.", "The remaining notes are on the crystal's structure and ground state.", "The gap of a halide in r²SCAN is typically 25 to 35% too narrow, by our tests."], "caution": "Some of these results are doubtful; see the notes after them.", "values": {"host_band_gap_eV": 14.58, "stable_charges": [1, -1], "transition_levels": [{"charges": "+1/-1", "above_valence_band_eV": 11.83, "below_conduction_band_eV": 2.74}]}, "structure": {"cell": {"a": 12.044, "b": 6.976, "c": 10.148, "beta": 113.19}, "sites": [["Rb", "4c", 0.1369, 0, 0.9066], ["Na", "2a", 0, 0.4787, 0], ["Al", "4c", 0.0635, 0.4653, 0.6909], ["Al", "4c", 0.1867, 0.7162, 0.3069], ["Al", "4c", 0.1867, 0.2156, 0.3099], ["F", "2b", 0, 0.5127, 0.5], ["F", "4c", 0.0347, 0.6492, 0.2863], ["F", "4c", 0.0525, 0.2841, 0.3395], ["F", "4c", 0.1076, 0.224, 0.1252], ["F", "4c", 0.1231, 0.4226, 0.8757], ["F", "4c", 0.1454, 0.9649, 0.3118], ["F", "4c", 0.1401, 0.7172, 0.12], ["F", "4c", 0.1603, 0.2835, 0.6642], ["F", "4c", 0.1754, 0.6498, 0.7119], ["F", "4c", 0.2305, 0.7047, 0.4989], ["F", "4c", 0.2308, 0.4658, 0.3133]], "relaxed_in": "r²SCAN", "starting_structure": "a calculated one from the Open Quantum Materials Database"}, "ground_state": {"method": "r²SCAN", "program": "our DFT code", "energy_above_hull_meV_per_atom": 1, "magnetic_order": "none"}, "notes_on_the_results": {"notes": ["By its imaginary polar vibration the perfect crystal would distort at 0 K, and these numbers are for the undistorted form.", "Charges from +1 to −1 were calculated, in a supercell of 90 atoms whose images lie 10.1 Å apart. There, at one mean-value k-point, away from Γ, VASP relaxed 14 defect structures with PBEsol, and then, with r²SCAN, the best at each charge that the defect held. A relaxation stops, often at its first step in the second functional, once it is predicted to gain under 4 meV more in the first or 8 meV in the second, and that gain is counted. One that runs out of steps may have up to 50 meV left. The size correction (after Kumagai and Oba) uses a static permittivity taken as 4.8 to 11.7 by axis. In our DFT code's perturbation theory with r²SCAN a polar vibration is imaginary, at 25i cm⁻¹, so the crystal has no static permittivity of its own, and that vibration is taken as real and very soft. Of three sites it is on the one that is lowest at a charge of +1, by 0.03 and 0.05 eV in PBEsol. Its other charges were started only there, and on another site its levels may differ.", "VASP then ran DD-RSH-CAM on three of the defect's structures and on the perfect cell, with the atoms held. Those are the states that were stable in r²SCAN or might become so, and the hybrid hasn't tested any other charge. The valence-band top is the perfect cell's highest level, moved by r²SCAN's step from its k-point to the true top, and the gap of 14.6 eV is DD-RSH-CAM's by our DFT code. DD-RSH-CAM's share of exact exchange falls from 100% at short range to 54% at long range, which is the inverse of the crystal's electronic permittivity, and is half way between at 0.3 Å.", "As the Fermi level rises through the gap, the defect's charge goes from +1 to −1. (+1/−1) lies 11.83 eV above the valence-band top and 2.74 eV below the conduction-band bottom. It takes more than one electron at once (negative U), and there the charge 0 lies 1.01 eV higher.", "Counting from the valence-band top, the study from r²SCAN's energies, in HSE06's gap of 9.6 eV, has (+1/−1) at 7.96 eV. That puts (+1/−1) 1.61 eV below HSE06's conduction-band bottom.", "At a charge of +1, it has 6 F at 1.64 to 1.71 Å, where Al had 6 F at 1.74 to 1.82 Å. At a charge of −1, it has 3 F at 1.73 to 1.95 Å, where Al had 6 F at 1.74 to 1.82 Å (of which 3 F are now 2.15 to 2.46 Å away), and 2 F atoms have moved 0.8 to 1.1 Å away from the defect's site.", "At a charge of −1, DD-RSH-CAM leaves a force of 1.1 eV/Å, net of any in the perfect cell, on an atom, so that state might gain up to some tenths of an eV by relaxing."]}, "run_times": {"this_property": ["Our DFT code, r²SCAN DFPT permittivity and Born charges with their ground state (30 atoms, 24 k-points, further k-points of its own for the field's response): 18 s on 16 vCPUs (Intel Xeon).", "Our DFT code, RPA@r²SCAN dielectric matrix at one q-point with its ground state (30 atoms, 3 k-points, 1,635 empty bands, 150 eV screening cutoff): 2.2 min on 16 vCPUs (Intel Xeon).", "Our DFT code, DD-RSH-CAM single point (30 atoms, 15 k-points): 2.0 min on 16 vCPUs (Intel Xeon).", "Our DFT code, DD-RSH-CAM's screened stand-in single point with band energies (30 atoms, 15 k-points, bands at 1 k-point): 1.9 min on 16 vCPUs (Intel Xeon).", "Our DFT code, r²SCAN single point (30 atoms, 24 k-points): 16 s on 4 vCPUs (Intel Xeon).", "Our DFT code, HSE06 single point with band energies (30 atoms, 15 k-points, bands at 1 k-point): 95 s on 16 vCPUs (Intel Xeon).", "Our DFT code, r²SCAN single point with band energies (30 atoms, 63 k-points, bands at 4 k-points): 8 s on 16 vCPUs (AMD EPYC).", "Our DFT code, r²SCAN DFPT Γ-point phonons, permittivity and Born charges with their ground state (30 atoms, 24 k-points, further k-points of its own for the field's response): 1.7 min on 16 vCPUs (Intel Xeon).", "pydefect, finite-size charge corrections, 15 runs: 2 to 3 s each on 4 vCPUs, summing to 32 s.", "Its runs, timed or not, include those on the perfect crystal, and the semilocal search for the defect's structures."]}}